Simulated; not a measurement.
{"formula": "Zn4Se3S", "space_group": "R3m", "property": "core-level shift in X-ray photoemission", "of": {"line": "Zn 2p", "reference": "zinc, in space group 194"}, "method": {"name": "r²SCAN without spin–orbit coupling, with a core electron taken out of one atom in a supercell of 128 atoms, and the valence electrons relaxed (ΔSCF). Our own script subtracts the reference crystal's result", "program": "VASP 6.6.1, with our DFT code and pydefect 0.10.1 for a charged supercell's images", "known_error": "In our tests on 31 lines of mostly covalent crystals with a gap and no oxygen or halogen, it missed the measured shifts by 0.3 eV on average, usually too high, and by about 0.9 in diamond, AlN and ZnS, while in ionic oxides most shifts were about 1 eV too high."}, "notes": ["The hole leaves the supercell charged. The screening part includes a correction of +0.24 eV for its periodic images, with the electrons' permittivity of 6.1 to 6.2 that our DFT code gives in r²SCAN.", "Counted from the valence band's top, as the known error's measurements of such crystals are too, a shift tells as much of that top as of the atom's charge. Counted from the Fermi level, as most spectra are, the line would lie higher by up to that top's real distance from the conduction band. The top is r²SCAN's, whose error differs between kinds of state, so a small shift between two crystals with unlike tops may be the functional's.", "The sites of Zn are numbered as the structure lists them, and a value without a site is the mean over its atoms.", "A positive shift is a higher binding energy than the reference's. The initial-state part is from the level's depth in the ground state, and the screening part is positive where the hole is screened less well than in the reference. Satellites, vibrations and surfaces are left out.", "The level's depth is from the crystal's own cell, and the screening part from two runs of the supercell with the same settings, with the hole and without. There the hole's atom is a species of its own, and the others may have softer PAW files.", "The reference was calculated at its measured structure.", "The remaining notes are on the crystal's structure and ground state.", "The gap in r²SCAN is typically 20 to 30% too narrow, by our tests."], "values": {"binding_energy_from_the_valence_band_top_eV": 1021.26, "binding_energy_shift_eV": -0.54, "initial_state_part_eV": -1.72, "screening_part_eV": 1.18, "binding_energy_from_the_valence_band_top_by_site_eV": {"Zn1": 1021.21, "Zn2": 1021.21, "Zn3": 1021.21, "Zn4": 1021.41}, "binding_energy_shift_by_site_eV": {"Zn1": -0.59, "Zn2": -0.59, "Zn3": -0.59, "Zn4": -0.39}, "initial_state_part_by_site_eV": {"Zn1": -1.75, "Zn2": -1.74, "Zn3": -1.74, "Zn4": -1.64}, "screening_part_by_site_eV": {"Zn1": 1.15, "Zn2": 1.15, "Zn3": 1.15, "Zn4": 1.26}, "counted_from": "the valence band's top", "reference_counted_from": "the Fermi level"}, "structure": {"cell": {"a": 3.957, "c": 38.791}, "sites": [["Zn", "3a", 0, 0, 0], ["Zn", "3a", 0, 0, 0.2482], ["Zn", "3a", 0, 0, 0.4966], ["Zn", "3a", 0, 0, 0.7448], ["Se", "3a", 0, 0, 0.3114], ["Se", "3a", 0, 0, 0.5598], ["Se", "3a", 0, 0, 0.8081], ["S", "3a", 0, 0, 0.0602]], "relaxed_in": "r²SCAN", "starting_structure": "a calculated one from the Alexandria database"}, "ground_state": {"method": "r²SCAN", "program": "our DFT code", "energy_above_hull_meV_per_atom": 9, "magnetic_order": "none"}, "run_times": {"this_property": ["Our DFT code, r²SCAN DFPT permittivity and Born charges with their ground state (8 atoms, 121 k-points, further k-points of its own for the field's response): 27 s on 16 vCPUs (AMD EPYC).", "pydefect, image-charge correction: 2 s on 4 vCPUs (AMD EPYC).", "Its runs, timed or not, include those on its reference."]}}